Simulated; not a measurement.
{"formula": "BaCeCl6", "space_group": "C2/m", "property": "refractive index and optical absorption", "method": {"name": "r²SCAN+rVV10 by independent particles, moved to HSE06's gap, without excitons, local fields, phonons or spin–orbit coupling", "program": "dft", "known_error": "In our tests on 54 crystals with direct gaps over 1.2 eV, it missed the refractive index measured below the gap by 3% on average, while Abbe numbers were about a quarter too high, and absorption near the edge was often only half the measured."}, "notes": ["r²SCAN+rVV10 misplaces the f levels of Ce, so the transitions from or to them are unreliable.", "The onsets share the error of HSE06's gap. In our three tests on gaps that end in an empty f level, HSE06 without spin–orbit coupling lay 0 to 1.1 eV above the measured optical gap.", "Coordinates of k are in the reciprocal axes of the conventional cell.", "The remaining notes are on the crystal's structure and ground state.", "The gap of a halide in r²SCAN+rVV10 is typically 25 to 35% too narrow, by our tests."], "caution": "Some of these results are doubtful; see the notes after them.", "structure": {"cell": {"a": 8.401, "b": 8.522, "c": 7.255, "beta": 110.8}, "sites": [["Ba", "2a", 0, 0, 0], ["Ce", "2d", 0, 0.5, 0.5], ["Cl", "4i", 0.1868, 0, 0.4754], ["Cl", "8j", 0.099, 0.2964, 0.7936]], "relaxed_in": "r²SCAN+rVV10", "starting_structure": "a calculated one from the Alexandria database"}, "values": {"refractive_index_at_long_wavelengths": 1.86, "electronic_permittivity": 3.48, "refractive_index_at_589_nm": 1.94, "refractive_index_at_589_nm_by_polarisation": {"along b": 1.89, "at 23° from c": 1.93, "at 44° from a": 2.02}, "birefringence_at_long_wavelengths": 0.106, "birefringence_at_589_nm": 0.132, "abbe_number": 12, "onset_of_direct_absorption_at_1_per_μm_eV": 3.16, "onset_above_band_gap_eV": 0.18, "onset_of_direct_absorption_at_10_per_μm_eV": 3.42, "direct_absorption_at_589_nm_per_μm": 0, "efficiency_of_an_ideal_solar_cell_0.5_μm_thick_by_direct_absorption_percent": 2.9}, "ground_state": {"method": "r²SCAN+rVV10", "program": "dft", "energy_above_hull_meV_per_atom": 61, "magnetic_order": "none"}, "notes_on_the_results": {"notes": ["Every transition is moved up by 1.35 eV, which makes the least direct gap 3.00 eV, as in HSE06. The band gap in HSE06 is 2.98 eV, and without phonons nothing is absorbed between the two.", "The transition across r²SCAN+rVV10's least direct gap, at a point near k = (0.32, 0, 0.1), is forbidden or nearly so: its Kane energy 2|p|²/m is under 0.01 eV. No transition at that point up to 3.0 eV higher has a mean Kane energy of 1 eV.", "Some polarisation reaches 1 per μm at 3.14 eV, and at 3.26 eV all of them do, a spread of 0.12 eV. The first polarisation lies at 46° from c and the last along b, 90° apart.", "Up to 10 eV, the mean ε₂, smoothed by 0.1 eV, has peaks of 2.4 at 3.9 eV and 1.3 at 5.9 eV.", "Sunlight (AM1.5G) offers 2.0 mA/cm² above the band gap of 2.98 eV, of which a film 500 nm thick on a mirror, with no reflection at its front, absorbs 1.2. With only the radiative loss of a perfect absorber with that gap, a film's efficiency would be 2.9%.", "Spin–orbit coupling, which is left out, narrows the band gap by 0.08 eV, and may move the onsets by as much.", "The remaining notes are on the crystal's structure and ground state.", "The crystal's relaxation moved far from the starting structure."]}, "run_times": {"this_property": ["HSE06 single point with band energies (8 atoms, 45 k-points, bands at 7 k-points): 1.8 min on 16 vCPUs (Intel Xeon).", "r²SCAN+rVV10 single point with independent-particle optics (8 atoms, 100 k-points, 92 bands, k·p interpolation between the k-points): 39 s on 4 vCPUs (Intel Xeon).", "r²SCAN+rVV10 single point with independent-particle optics (8 atoms, 100 k-points, 1 k-point for the optics, 33 empty bands): 34 s on 4 vCPUs (Intel Xeon).", "Together these used 33 vCPU-minutes."]}}